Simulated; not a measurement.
{"formula": "Ag2AlBO4", "space_group": "I-4", "property": "refractive index and optical absorption", "method": {"name": "r²SCAN by independent particles, moved to HSE06's gap, without excitons, local fields, phonons or spin–orbit coupling", "program": "dft", "known_error": "In our tests on 54 crystals with direct gaps over 1.2 eV, it missed the refractive index measured below the gap by 3% on average, while Abbe numbers were about a quarter too high, and absorption near the edge was often only half the measured."}, "notes": ["The onsets share the error of HSE06's gap. In our tests on 80 compounds of Cu or Ag, HSE06 missed the measured gap by 0.35 eV on average, and was usually too narrow.", "The remaining notes are on the crystal's structure and ground state.", "r²SCAN puts Cu's and Ag's filled d levels too high, so such a compound's gap is typically 0.8 to 1.5 eV too narrow, and can close."], "caution": "Some of these results are doubtful; see the notes after them.", "values": {"refractive_index_at_long_wavelengths": 1.96, "electronic_permittivity": 3.82, "refractive_index_at_589_nm": 2.0, "refractive_index_at_589_nm_by_polarisation": {"across c": 2.01, "along c": 1.99}, "birefringence_at_long_wavelengths": 0.009, "birefringence_at_589_nm": 0.013, "abbe_number": null, "onset_of_direct_absorption_at_1_per_μm_eV": 3.06, "onset_above_band_gap_eV": 0.58, "onset_of_direct_absorption_at_10_per_μm_eV": 4.96, "direct_absorption_at_589_nm_per_μm": 0, "efficiency_of_an_ideal_solar_cell_0.5_μm_thick_by_direct_absorption_percent": 3.6}, "structure": {"cell": {"a": 4.837, "c": 7.427}, "sites": [["Ag", "2a", 0, 0, 0], ["Ag", "2c", 0, 0.5, 0.25], ["Al", "2b", 0, 0, 0.5], ["B", "2d", 0, 0.5, 0.75], ["O", "8g", 0.1141, 0.2762, 0.6354]], "relaxed_in": "r²SCAN", "starting_structure": "a calculated one from the Alexandria database"}, "ground_state": {"method": "r²SCAN", "program": "dft", "energy_above_hull_meV_per_atom": 71, "magnetic_order": "none"}, "notes_on_the_results": {"notes": ["Every transition is moved up by 1.20 eV, which makes the least direct gap 2.87 eV, as in HSE06. The band gap in HSE06 is 2.48 eV, and without phonons nothing is absorbed between the two.", "The transition across r²SCAN's least direct gap, at Γ, is weak: its Kane energy 2|p|²/m is 0.19 eV, as a mean over polarisations (0.00 across c and 0.58 along c). The first transition at that point whose mean Kane energy is 1 eV or more lies 2.48 eV higher.", "Some polarisation reaches 1 per μm at 2.91 eV, and at 3.08 eV all of them do, a spread of 0.18 eV. By axis, it is first reached at 3.08 eV across c and 2.91 eV along c.", "Up to 10 eV, the mean ε₂, smoothed, has a peak of 5.1 at 9.5 eV.", "The mean index rises by 0.0421 from 656 to 486 nm, for an Abbe number of 23.8, which doesn't count, since with phonons the crystal would absorb some of that light across its indirect gap.", "Sunlight (AM1.5G) offers 6.5 mA/cm² above the band gap of 2.48 eV, of which a film 500 nm thick on a mirror, with no reflection at its front, absorbs 1.8 by direct transitions. With only the radiative loss of a perfect absorber with that gap, a film's efficiency would be 3.6%. With so indirect a gap a real film also absorbs with a phonon's help, as silicon does, and could be far more efficient."]}, "run_times": {"this_property": ["HSE06 single point with band energies (8 atoms, 6×6×6 k-mesh, bands at 2 k-points): 18 s on 16 vCPUs (AMD EPYC).", "r²SCAN single point with independent-particle optics, 2 runs (8 atoms, 6×6×6 k-mesh): 9 s (1 k-point for the optics, 12 empty bands) and 73 s (22 empty bands) on 4 vCPUs (AMD EPYC).", "Together these used 10 vCPU-minutes."]}}